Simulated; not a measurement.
{"formula": "KSn2VF8", "space_group": "P-1", "property": "magnetic ground state among collinear orders", "method": {"name": "r²SCAN+U+rVV10 (U = 1 eV on V)", "program": "dft", "known_error": "On oxides and halides with a U in our tests, it told rightly whether a magnet has a net moment or is an antiferromagnet in 158 of 184, missed measured ordered moments by 0.3 μB on average, and gave an order to 10 of 11 that really have none. Its competing phases and elements may have used any of our builds. Put on one zero, their energies agreed within 0.13 meV per atom in nine of ten, but about one magnetic run in fifty ended in another state."}, "notes": ["The moments are spins alone, and a site's is that within a sphere whose radius is about 0.4 of its atom's shortest bond.", "The values with spin–orbit coupling rest on a further run, with no atom moved and the spins started along c. All the others leave it out.", "In our tests on five chlorides and bromides, the gap in r²SCAN with a U was up to 1.5 eV too narrow. We have tested no fluoride, whose gap may be several eV too narrow."], "caution": "Some of these results are doubtful; see the notes after them.", "structure": {"cell": {"a": 5.296, "b": 5.056, "c": 7.036, "alpha": 95.89, "beta": 97.25, "gamma": 90.75}, "sites": [["K", "1a", 0, 0, 0], ["Sn", "2i", 0.5044, 0.5011, 0.2624], ["V", "1b", 0, 0, 0.5], ["F", "2i", 0.028, 0.289, 0.3528], ["F", "2i", 0.2604, 0.1563, 0.7227], ["F", "2i", 0.2591, 0.832, 0.3618], ["F", "2i", 0.2841, 0.5895, 0.0065]], "relaxed_in": "r²SCAN+U+rVV10 (U = 1 eV on V)", "starting_structure": "a calculated one from the Alexandria database"}, "values": {"magnetic_order": "ferromagnetic", "kind_of_order_is_decided_in_this_method": false, "net_moment_μB_per_formula_unit": 2.0, "magnetisation_T": 0.13, "site_moments_μB": {"V": 1.51}, "with_spin_orbit": {"sizes_of_spin_moments_μB": {"V": 1.51}, "net_spin_moment_μB_per_formula_unit": 2.0}, "without_it_on_the_same_k_points": {"sizes_of_spin_moments_μB": {"V": 1.51}, "net_spin_moment_μB_per_formula_unit": 2.0}, "list_of_orders": [{"order": "parallel spins", "energy_meV_per_magnetic_atom": 0}, {"order": "spins opposed in none of the V–V pairs at 5.06 Å, none at 5.30 Å and all at 7.04 Å", "energy_meV_per_magnetic_atom": 0.0}, {"order": "spins opposed in all of the V–V pairs at 5.06 Å, none at 5.30 Å and all at 7.04 Å", "energy_meV_per_magnetic_atom": 0.1}, {"order": "spins opposed in all of the V–V pairs at 5.06 Å, none at 5.30 Å and none at 7.04 Å", "energy_meV_per_magnetic_atom": 0.1}]}, "ground_state": {"method": "r²SCAN+U+rVV10", "program": "dft", "energy_above_hull_meV_per_atom": 34}, "notes_on_the_results": {"notes": ["By their coarse meshes of k-points, the list's energies can be several meV off.", "The lowest orders that were compared lie within 1 meV per magnetic atom of each other, so in this method the crystal would order only below about 10 K, if at all, unless other pairs of spins couple more strongly.", "The crystal's relaxation moved far from the starting structure.", "The crystal's strongest bonds, judged by their lengths, formed layers before its relaxation, and now form a three-dimensional network.", "The magnetic order is undecided, since the lowest states are too close to rank with confidence. One of them has opposed spins and no net moment, and the values are for another.", "This is the lowest state found from 13 collinear starts. The list's distances and energies, per V, are from rougher runs with fewer k-points, on the structure relaxed from parallel spins. With the full k-points, and relaxed only where that promised a gain, the best other state lies within 0.1 meV per V of it. In the rougher runs, an opposed order at +0.2 meV per V has a gap in r²SCAN+U+rVV10 that is 0.07 eV wider than parallel spins'. The list leaves out further states, from +0.2 up.", "The electrons with a U may settle in several states, and this is the lowest that a search found in this cell."]}}